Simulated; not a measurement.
{"formula": "Sr3Si2As4", "space_group": "C2/c", "property": "point defect", "of": {"defect": "Se on As's site", "site": ["As", "8f", 0.245, 0.4334, 0.2523]}, "method": {"name": "r²SCAN+rVV10 supercell at one k-point, searched from several starting structures in PBEsol, corrected for its size, and set against HSE06's band edges", "program": "VASP 6.6.1, with our DFT code for the band edges and the permittivity, and pydefect 0.10.1 for the correction", "known_error": "Twenty donors' levels were 0.15 eV from measured ones on average, but the seven deeper than 0.1 eV were 0.4 off and the worst 1.4; formation energies were 0.5 eV off for Schottky and Frenkel pairs, nearly all in halides, and a like calculation of neutral oxygen vacancies was 0.8 eV off."}, "notes": ["Charges from +1 to −1 were calculated, in a supercell of 54 atoms whose images lie 10.5 Å apart. There, at one mean-value k-point, away from Γ, VASP relaxed eleven defect structures with PBEsol, and then, with r²SCAN+rVV10, the best at each charge that the defect held. A relaxation stops, often at its first step in the second functional, once it is predicted to gain under 4 meV more in the first or 8 meV in the second, and that gain is counted. One that runs out of steps may have up to 50 meV left. The size correction (after Kumagai and Oba) uses a static permittivity of 13.2 to 15.1 by axis. Of two sites it is on the one that is lowest at a charge of +1, by 0.43 eV in PBEsol. Its other charges were started only there, and on another site its levels may differ.", "Only the nearest neighbours are listed, so longer bonds may be left out.", "The remaining notes are on the crystal's structure and ground state.", "The gap in r²SCAN+rVV10 is typically 20 to 30% too narrow, by our tests."], "values": {"host_band_gap_eV": 1.49, "stable_charges": [1, 0], "transition_levels": [{"charges": "+1/0", "above_valence_band_eV": 1.47, "below_conduction_band_eV": 0.03, "kind": "shallow donor"}], "formation_energy_with_fermi_level_at_valence_band_top_eV": {"+1": -0.12, "0": 1.35, "-1": 3.14}, "formation_energy_with_fermi_level_in_mid_gap_eV": 0.63, "growth_for_these_energies": {"favours_the_defect": "most", "chemical_potentials_from_elements_at_0_K_eV": {"Se": -2.05, "As": -0.23}, "in_equilibrium_with": ["elemental Si", "solid SiAs (structure by analogy)", "solid SrSe from the Materials Project"]}}, "structure": {"cell": {"a": 9.197, "b": 16.824, "c": 7.373, "beta": 122.49}, "sites": [["Sr", "4e", 0, 0.0582, 0.25], ["Sr", "4e", 0, 0.5655, 0.25], ["Sr", "4e", 0, 0.8136, 0.25], ["Si", "8f", 0.1514, 0.3209, 0.3441], ["As", "8f", 0.245, 0.4334, 0.2523], ["As", "8f", 0.2467, 0.1968, 0.2816]], "relaxed_in": "r²SCAN+rVV10", "starting_structure": "a measured one from the Crystallography Open Database"}, "ground_state": {"method": "r²SCAN+rVV10", "program": "our DFT code", "energy_above_hull_meV_per_atom": 0, "magnetic_order": "none"}, "notes_on_the_results": {"notes": ["Aligned by the mean electrostatic potential, HSE06's valence-band top lies 0.21 eV below r²SCAN+rVV10's, and its conduction-band bottom 0.12 eV above r²SCAN+rVV10's, whose gap is 1.16 eV with the supercell's settings. Unless it is said below, a deep level stays put while those edges move, so its depth changes by that edge's shift.", "The level (+1/0) is shallow: no deeper state of its electron was found by a search that began in PBEsol, and a hydrogen-like model with a calculated band mass of 0.41 free-electron masses binds it by roughly 0.027 eV. No negative state was found to be stable in the gap (though the crossing (+1/−1) lies only 0.14 eV inside the conduction band).", "At a charge of +1, it has 1 Si at 2.39 Å, where As had 1 Si at 2.33 Å.", "At a charge of −1 it or the atoms near it can rearrange, but the best such structure that was found misses being stable by 0.30 eV where it comes nearest: it has 1 Si at 2.88 Å and 5 Sr at 2.96 to 3.21 Å, where As had 1 Si at 2.33 Å and 5 Sr at 3.10 to 3.16 Å, and lies 0.5 Å off the site.", "At a charge of −1 the extra electrons spread widely from each of the search's usual starting structures that settled in PBEsol, whose conduction band lies too low. So three distorted starting structures were relaxed again at a k-point where that band lies 0.11 eV higher. The lowest structure that kept those electrons localised was relaxed in r²SCAN+rVV10 at the usual k-point, and kept them there too.", "With the Fermi level less than 0.12 eV above the valence-band top its energy is below zero, so it would form until it had pushed the Fermi level back."]}, "run_times": {"this_property": ["Our DFT code, r²SCAN single point (18 atoms, 3×3×3 k-mesh): 10 s on 4 vCPUs (AMD EPYC).", "Our DFT code, r²SCAN single point (18 atoms, 90 k-points): 10 s on 16 vCPUs (AMD EPYC).", "Our DFT code, r²SCAN single point with band energies (18 atoms, 3×3×3 k-mesh, bands at 66 k-points): 15 s on 16 vCPUs (AMD EPYC).", "Our DFT code, r²SCAN single point with band energies, 2 runs (18 atoms): 11 s (3×3×3 k-mesh, bands at 5 k-points) and 20 s (40 k-points, bands at 4 k-points) on 4 vCPUs (AMD EPYC).", "Our DFT code, HSE06 single point with band energies (18 atoms, 36 k-points, bands at 5 k-points): 3.0 min on 32 vCPUs (AMD EPYC).", "Our DFT code, r²SCAN DFPT Γ-point phonons, permittivity and Born charges with their ground state (18 atoms, 48 k-points, further k-points of its own for the field's response): 3.0 min on 16 vCPUs (AMD EPYC).", "pydefect, finite-size charge corrections, 11 runs: 2 to 5 s each on 4 vCPUs, summing to 37 s.", "Its runs, timed or not, include those on the perfect crystal, and any on an element, but not those behind its hull of competing phases."]}}